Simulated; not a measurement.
{"property": "core-level binding energies and their shifts (XPS)", "surface": "α-cristobalite SiO₂(101) with 4.9 F per nm²", "species": "AlMe2Cl (chlorodimethylaluminium), adsorbed whole. Its Al is bonded to 1 F of the surface.", "structure_from": "r²SCAN+rVV10 in our DFT code relaxed it, after a search with a learned potential. It's the lowest structure found in which the adsorbate stays whole, and its reactions, which may lead lower, weren't searched for. In that functional it lies at -0.64 eV from the clean slab and the free adsorbate.", "series": ["Core levels after adsorption of the methylaluminium chlorides on α-cristobalite SiO₂(101) with 4.9 F per nm², changing the number of Cl", "Core levels after adsorption of compounds of Al on α-cristobalite SiO₂(101) with 4.9 F per nm², changing the ligands", "Core levels after adsorption of AlMe2Cl on fluorinated crystalline oxides, changing the oxide", "Core levels after adsorption of AlMe2Cl on fluorinated SiO₂, changing its form and face", "Core levels after adsorption of AlMe2Cl on α-cristobalite SiO₂(101), changing how the surface is ended"], "slab": "The slab was cut from the bulk crystal, with two sheets of tetrahedra. Its lowest layers are held at the bulk's places, and their cut bonds are capped with H. Its top was annealed with the learned potential PET-MAD-S 1.6, and r²SCAN+rVV10 then chose among several forms. Here its cell has 56 O, 32 Si, 14 H, 8 F, Al, 2 C and Cl in all, on 1.63 nm², which makes 0.61 of the added species per nm².", "definition": "A binding energy is the energy that takes one electron out of that atom's core shell, with the other electrons relaxed and the nuclei held, as in the main line of an X-ray photoelectron spectrum (XPS). It counts from the clean face's vacuum level, with the substrate's own lines held where they are on the clean face, as spectra are aligned in practice. A measured spectrum counts from the sample's Fermi level, and so lies several eV lower, so it's the distances between the lines here, the substrate's included, that compare with one. A shift is this line less the other, so that a positive one is a higher binding energy. Its initial-state part is the change in the depth of the shell's Kohn–Sham level without a hole, and its final-state part is the rest, which is negative where the hole is better screened. Satellites, multiplets and vibrations are left out.", "method": "Plane-wave PAW DFT in VASP 6.6.1, in r²SCAN, HSE06 and PBEsol, all on that one structure, with a cutoff of 450 eV, real-space projectors, Gaussian smearing of 0.05 eV, the Γ point, and the Coulomb kernel cut off across the vacuum. The PAW files are O, Si_GW, H, F, Al_GW, C and Cl_GW. Each energy is the difference of two self-consistent total energies, with and without the hole (ΔSCF). The hole is spherical and has no spin, and the rest of the core is frozen. The runs have no spin. The electron leaves the slab. Our own classical correction turns the thin slab, with a hole in every cell, into a thick solid with one hole. It treats the hole as a charge in a layered dielectric (after Komsa and Pasquarello, Phys. Rev. Lett. 110, 095505, 2013), whose permittivity is the slab's own answer to a field in r²SCAN. With a hole the bands' fillings are held, with few or no empty bands, so VASP's warnings of too few bands and of their order are expected. The energy is minimised until a step gains under 3 meV, or for at most 16 steps (twice, if those still gain over 30), in PBEsol from the ground state's orbitals, and then in each other functional from the last one's. That aims at the state which grows out of the ground state, though where the hole pulls an empty level down, electrons can drift into it. Charges are Bader's, from critic2, and count the hole's own. They're only a rough guide to a shift, since a hole makes its atom's basin swell, and the border between two atoms of one element moves easily. So a species' gain of Bader electrons overstates what the hole draws from the slab, most of all where its atom is bonded to the surface. A bond here is a distance within about 0.4 Å of the sum of two covalent radii.", "scale": "The calculation gives only differences, so each functional is made to match one measured line of each element, which no shift depends on: Al 2p3/2 at 72.7 eV from the Fermi level in aluminium (as given by Preobrajenski et al., 2021), with HSE06 made to match r²SCAN on AlCl3 gas instead; Cl 2p3/2 at 207.39 eV in HCl gas (as given by Beach, 1985); C 1s at 290.84 eV in CH4 gas (as given by Wang and Chong, 2025); F 1s at 694.31 eV in HF gas (as given by Beach, 1985); O 1s at 539.9 eV in H2O gas (as given by Ozaki et al., 2016); Si 2p3/2 at 107.1 eV in SiH4 gas (our estimate from the 107.3 eV that Ozaki et al., 2016 give for Si 2p, which we take for the doublet's centre). ", "known_errors": "Our lab check was on OH, water and small molecules on oxides, half of them on TiO₂. r²SCAN missed 14 measured shifts between two lines of one element in one sample by 0.30 eV on average, or 11% of their mean size (HSE06 by 0.31 eV and PBEsol by 0.29 eV), and by 1.1 at most, and had the right sign in 14 of the 14 of 0.2 eV or more. It missed 4 distances between lines of unlike elements by 0.34 eV on average, or 0.16% (HSE06 by 0.26 eV and PBEsol by 0.53 eV), and by 0.5 at most. That met our own marks. It had no case like this one, with such a species on this sort of substrate, so these values' errors may be larger. The scale of Al is set in a metallic crystal, and carries over to other materials less well. On such scales r²SCAN's binding energies of gases were off from measurements by -0.1 to +0.1 eV for Sn, -1.2 to -0.3 eV for Ti, -1.1 to -0.3 eV for Cr, +0.3 to +0.4 eV for Fe and +0.2 to +0.9 eV for Co (at most 0.3%), and no other element was tested. A distance between such a line and another element's has that error too, and shifts between like compounds should be surer. On the molecules by which we chose the PAW files, r²SCAN's shifts differed on average from those of all-electron PySCF, whose whole core relaxes, by 0.15 eV for Al (6%; 6 molecules; 0.09 eV in the final-state part alone), 0.09 eV for Cl (3%; 7 molecules; 0.03 eV in the final-state part alone), 0.05 eV for C (1%; 10 molecules; 0.03 eV in the final-state part alone), 0.03 eV for F (3%; 8 molecules; 0.01 eV in the final-state part alone), 0.03 eV for O (2%; 8 molecules; 0.05 eV in the final-state part alone) and 0.18 eV for Si (7%; 6 molecules; 0.11 eV in the final-state part alone). In tests on a few insulators and semiconductors, a line moved by 0.03 eV on average and 0.16 at most with the holes twice as far apart, at the same coverage (21 holes, in PBEsol); by 0.03 eV on average and 0.10 at most with a thicker slab (9 holes, in PBEsol); by 0.01 eV on average and 0.08 at most with a finer k-mesh (15 holes, in PBEsol); by 0.03 eV on average and 0.13 at most with a cutoff of 600 eV and exact projectors (9 holes, in r²SCAN). Between our thin slabs of one compound, the distance of the substrate's own lines from each other varies by up to about 0.4 eV (0.7 in SrTiO₃). No shift of a surface species from a free molecule was checked against measurements, and such a one also has the error of the face's vacuum level. The lines are for this coverage, and include the field of the species in the other cells. In three PBEsol tests outside metals, a quarter of the coverage moved a line by 0.14 to 0.37 eV, or 14 to 27% of the species' change to the vacuum level. A line also depends on its structure: bonds 0.02 Å shorter moved one molecule's Hf 4f by 0.22 eV.", "substrate": {"about": "Its own lines are of a hole on one atom near the clean slab's middle, which is only 4 Å under its outermost atoms, moved by their initial-state shifts to the mean of that element's atoms there.", "binding_energy_eV": {"Si 2p3/2": {"r²SCAN": 109.78, "HSE06": 109.84, "PBEsol": 109.51}, "O 1s": {"r²SCAN": 538.98, "HSE06": 538.97, "PBEsol": 538.93}}, "electronic_permittivity_in_the_slab's_middle_in_r²SCAN": 2.2, "change_of_the_vacuum_level_from_the_clean_face's_in_r²SCAN_eV": 0.08}, "lines": [{"line": "Al 2p3/2", "atom": "Al1", "which_is": "Al in AlMe2Cl, bonded to 2 C and Cl, and to F of the surface", "atoms_like_it_with_itself": 1, "bond_lengths_ang": {"C": [1.94, 1.94], "Cl": [2.15], "surface F": [2.12]}, "height_over_the_clean_face's_outermost_heavy_atom_ang": 1.4, "binding_energy_eV": {"r²SCAN": 79.68, "HSE06": 79.65, "PBEsol": 79.53}, "shifts": [{"from": "free AlMe2Cl's Al bonded to 2 C and Cl", "eV": {"r²SCAN": -0.77, "HSE06": -0.78, "PBEsol": -0.83}, "initial-state_part_in_r²SCAN_eV": -0.12, "final-state_part_in_r²SCAN_eV": -0.65}], "in_r²SCAN": {"bader_charge_without_and_with_the_hole_e": [2.31, 2.4], "species'_gain_of_bader_electrons_with_the_hole": 0.08, "correction_for_the_hole's_images_already_included_eV": 2.24}}, {"line": "Cl 2p3/2", "atom": "Cl2", "which_is": "Cl in AlMe2Cl, bonded to Al", "atoms_like_it_with_itself": 1, "bond_lengths_ang": {"Al": [2.15]}, "height_over_the_clean_face's_outermost_heavy_atom_ang": 0.8, "binding_energy_eV": {"r²SCAN": 204.6, "HSE06": 204.57, "PBEsol": 204.56}, "shifts": [{"from": "free AlMe2Cl's Cl bonded to Al", "eV": {"r²SCAN": -0.75, "HSE06": -0.76, "PBEsol": -0.81}, "initial-state_part_in_r²SCAN_eV": 0.0, "final-state_part_in_r²SCAN_eV": -0.75}], "in_r²SCAN": {"bader_charge_without_and_with_the_hole_e": [-0.82, 0.01], "species'_gain_of_bader_electrons_with_the_hole": 0.06, "correction_for_the_hole's_images_already_included_eV": 2.19}}, {"line": "C 1s", "atom": "C3", "which_is": "C in AlMe2Cl, bonded to 3 H and Al", "atoms_like_it_with_itself": 2, "bond_lengths_ang": {"H": [1.09, 1.09, 1.09], "Al": [1.94]}, "height_over_the_clean_face's_outermost_heavy_atom_ang": 2.3, "binding_energy_eV": {"r²SCAN": 289.09, "HSE06": 289.13, "PBEsol": 289.16}, "shifts": [{"from": "free AlMe2Cl's C bonded to 3 H and Al", "eV": {"r²SCAN": -0.82, "HSE06": -0.81, "PBEsol": -0.84}, "initial-state_part_in_r²SCAN_eV": -0.3, "final-state_part_in_r²SCAN_eV": -0.52}], "in_r²SCAN": {"bader_charge_without_and_with_the_hole_e": [-0.76, -1.38], "species'_gain_of_bader_electrons_with_the_hole": 0.04, "range_of_the_like_atoms'_initial-state_shifts_from_this_one_eV": [0.0, 0.06], "correction_for_the_hole's_images_already_included_eV": 2.32}}, {"line": "F 1s", "atom": "F4", "which_is": "surface F bonded to Si, and to Al of the species", "atoms_like_it_with_itself": 1, "bond_lengths_ang": {"Si": [1.62], "species Al": [2.12]}, "height_over_the_clean_face's_outermost_heavy_atom_ang": -0.5, "binding_energy_eV": {"r²SCAN": 694.2, "HSE06": 694.13, "PBEsol": 694.0}, "in_r²SCAN": {"bader_charge_without_and_with_the_hole_e": [-0.89, -0.08], "correction_for_the_hole's_images_already_included_eV": 2.06}}], "agreement_of_the_functionals": {"shifts_whose_sign_they_agree_on": 3, "shifts_whose_sign_they_disagree_on": 0, "their_mean_span": "0.05 eV, or 6% of the shifts' mean size"}, "clean_face's_top_atoms'_binding_energies_in_r²SCAN_eV": ["F bonded to Si, 0.0 Å deep: 693.33", "F bonded to Si, 0.5 Å deep: 693.37"], "structure": {"about": "In Å, with z along the outward normal. The atoms with lines are numbered, and the rest of the species and the slab's nearest atoms follow.", "cell_ang": [[12.857, 0.0, 0.0], [-2.052, 12.692, 0.0], [0.0, 0.0, 22.0]], "atoms": ["Al1 0.00 0.00 0.00", "Cl2 -0.78 -1.90 -0.66", "C3 1.71 -0.06 0.90", "F4 0.74 0.47 -1.93", "H 2.41 -0.74 0.40", "H 1.61 -0.41 1.93", "H 2.19 0.92 0.94", "C -1.34 1.40 0.12", "H -0.94 2.39 -0.14", "H -1.72 1.48 1.14", "H -2.20 1.21 -0.52", "Si 0.71 -0.17 -3.41", "O 1.37 0.95 -4.35", "O 1.59 -1.50 -3.40", "O -0.79 -0.49 -3.84", "F 0.66 4.19 -1.44", "F -2.97 3.66 -1.94", "O -2.11 1.71 -3.43", "O -3.24 -0.61 -2.85", "F 4.38 1.02 -1.44", "O 0.54 -3.90 -2.88", "Si 2.08 2.41 -4.35", "Si -2.27 0.16 -3.86", "Si -3.00 3.05 -3.39", "O 3.30 2.45 -3.29", "F -1.03 -5.35 -1.44", "O -2.09 -3.90 -3.31"]}, "run_times": ["the ground state of a slab in VASP, in PBEsol and then r²SCAN and then HSE06, with its answer to a field (114 atoms): 1,913 s on 16 vCPUs (AMD EPYC).", "a core hole of a slab in VASP, in PBEsol and then r²SCAN and then HSE06, 4 runs (114 atoms): 529 to 932 s each on 16 vCPUs (AMD EPYC, Intel Xeon)."]}